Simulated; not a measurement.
{"material": "amorphous Si₇₁Al₂₉ oxynitride with 37% N", "family": "silicate, aluminate and oxynitride glasses", "design": {"Al": 29, "Mg": 0, "Sr": 0, "La": 0, "Y": 0, "Sc": 0, "Ta": 0, "Ti": 0, "nitrogen": 37}, "nominal_atomic_percent": {"Si": 27.68, "Al": 11.3, "O": 38.44, "N": 22.58}, "method": "A learned potential (a NEP fitted to r²SCAN) cooled 16 melts of about 401 atoms from 4021 K at 7 K/ps in LAMMPS. Anions were kept from pairing in the melts, and any percentage of N in the name is of the anions. The densities and neighbours are the potential's, at 300 K, over the 16 that stayed amorphous. The mean coordination counts the anions around a cation, which lie within 2.4 Å of Al and 2.1 Å of Si, or 0.1 Å more for nitrogen. The neighbours are counted in the same way. The rest are means over small cells, which the potential quenched faster. r²SCAN in the DFT code relaxed the atoms without spin, in a cell whose volume the potential had set, and HSE06 was run on the result. A gap lies between a cell's highest filled and lowest empty levels at Γ, so tail and defect states count. The formation energy is from the elements' crystals and O₂ and N₂ molecules, with no correction. The quench is many orders of magnitude faster than any real melt's, and the glass has no hydrogen or pores, so a deposited film may be denser or lighter. This composition may crystallise, unmix or lose nitrogen when it is really melted.", "check_against_measurements": {"summary": "This method's density was compared with 56 measurements on bulk silicate, aluminate and oxynitride glasses, of which 23 were new after the potential's last refit. It was 4% low on average and 11% low at worst, in the only glass with Ta, and a change between two glasses was off by 3.7% (root mean square). Only one glass had Ti, and every one with nitrogen also had Mg, Sr, Sc, Y or La. The number density is the same quantity over the known mean mass, so it has the same errors. No deposited film was compared, and nor was any gap, formation energy or coordination number.", "properties": {"density": {"bar": "met", "least_change_taken_as_resolved": "8%"}, "number density": {"bar": "met", "least_change_taken_as_resolved": "8%"}}}, "density_g_per_cm3": {"mean": 2.742, "standard_error": 0.011}, "atoms_per_nm3": {"mean": 81.993, "standard_error": 0.329}, "mean_coordination": {"mean": 4.068, "standard_error": 0.005}, "formation_energy_ev_per_atom": {"mean": -2.181, "standard_error": 0.013}, "r2scan_gap_ev": {"mean": 3.859, "standard_error": 0.12}, "hse06_gap_ev": {"mean": 4.795, "standard_error": 0.131}, "each_glass_density_g_per_cm3": [2.771, 2.695, 2.696, 2.708, 2.747, 2.726, 2.839, 2.762, 2.702, 2.829, 2.75, 2.74, 2.731, 2.761, 2.696, 2.714], "neighbours": {"Al": {"O": {"number": 2.722, "distance_angstrom": 1.835}, "N": {"number": 1.51, "distance_angstrom": 1.9}}, "Si": {"O": {"number": 2.091, "distance_angstrom": 1.648}, "N": {"number": 1.911, "distance_angstrom": 1.731}}}, "small_cells": {"asked": 6, "relaxed": 6, "with_hse06": 6, "whose_relaxation_ended_early": 0, "with_crystalline_order": 0}, "run_times": ["a learned potential's quench at 7 K/ps in LAMMPS, 4 melts to a run, 4 runs (400 to 403 atoms): 3,351 to 3,750 s each on 4 vCPUs (Intel Xeon).", "a learned potential's quench of 6 small cells in LAMMPS (82 atoms): 225 s on 4 vCPUs (AMD EPYC).", "r²SCAN relaxation, 6 runs (77 to 82 atoms): 11 to 77 s each on 16 vCPUs (AMD EPYC, Intel Xeon).", "r²SCAN single point, 6 runs (77 to 82 atoms): 6 to 16 s each on 16 vCPUs (AMD EPYC, Intel Xeon).", "HSE06 single point, 6 runs (77 to 82 atoms): 12 to 22 s each on 16 vCPUs (AMD EPYC, Intel Xeon)."]}